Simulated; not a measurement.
{"material": "amorphous Ge₁₃S₄₉Se₂₇Te₁₁", "family": "selector and phase-change alloys", "design": {"base": "S", "second": "Ge", "second_percent": 13, "third": "Se", "third_percent": 27, "fourth": "Te", "fourth_percent": 11}, "nominal_atomic_percent": {"Ge": 13.0, "S": 49.0, "Se": 27.0, "Te": 11.0}, "method": "One cell of this glass, which learned potentials quenched from the melt and DFT then relaxed. One cell's values scatter about the glass's. The melts were cooled under a load, which was chosen to bring six trial glasses near their measured densities. So fast a quench leaves more disorder than a real glass has, and the composition may really crystallise or unmix. VASP then calculated the cells in r²SCAN+rVV10 at one k-point, without spin. A cell counts as relaxed if no force is over 0.15 eV/Å. A learned potential proposes how the ions follow a strain or a field, and directions in which it slides are pinned. That can leave one cell's modulus a fifth too high. The moduli are Voigt's averages, an upper bound. Neighbours are counted within 0.4 Å of the sum of their covalent radii but not across four-membered rings, and their means are over the atoms. The mean bond length averages each kind of bond's median. The formation energy is from the elements' crystals and molecules, whose runs had their own cutoff and k-meshes, with no correction. The electrons' responses are plain r²SCAN's. The spectrum is of independent electrons on a finer mesh, with the empty bands raised by HSE06's shift. Tauc's line is fitted where α is 100,000 to 400,000 per cm. The index is at 1550 nm, from that spectrum alone. The index leaves out the defects' absorption, below the Tauc gap or under 0.25 eV in r²SCAN. A nearly gapless cell's index can be a fifth from the others'.", "check_against_measurements": {"summary": "Against measurements on chalcogenide films and glasses, this method's mean error, and its root-mean-square error in a change, were: density 3% low and 4% (32 cases, and 1 with no value); Young's modulus 14% low and 20% (32 cases); index 7% high and 11% (18 cases); dielectric constant κ 4% high and 24% (8 cases, and 2 with no value); Tauc gap 22% low and 29% (27 cases). Over amorphous materials of all sorts, they were 1% high and 2% for 50 bond lengths, and 1% high and 13% for 53 coordination numbers. Between like materials the Tauc gap did no better than predicting no change. There were too few cases to judge dielectric constant κ. No formation energy or thermal conductivity was compared.", "properties": {"density": {"bar": "met", "least_change_taken_as_resolved": "10%"}, "Young's modulus": {"bar": "missed, with an error in a change of 20%, against a bar of 13% and 44% for predicting no change", "least_change_taken_as_resolved": "22%"}, "refractive index": {"bar": "missed, with an error in a change of 11%, against a bar of 3.5% and 22% for predicting no change", "least_change_taken_as_resolved": "13%"}, "mean bond length": {"bar": "missed, with an error in a change of 2.7% among films, against a bar of 2% and 22% for predicting no change", "least_change_taken_as_resolved": "4%"}, "mean coordination number": {"bar": "missed, with an error in a change of 13% (15% among films), against a bar of 10% and 69% for predicting no change", "least_change_taken_as_resolved": "17%"}}, "failed": {"Tauc gap, between like materials": "an error in a change of 29%, against a bar of 9% and 24% for predicting no change"}}, "atoms_in_the_cell": {"Ge": 13, "S": 49, "Se": 27, "Te": 11}, "density_g_per_cm3": 3.5, "youngs_modulus_gpa": 16.036, "mean_coordination": 2.28, "mean_bond_length_angstrom": 2.291, "formation_energy_ev_per_atom": -0.035, "static_dielectric_constant": 10.121, "refractive_index": 2.553, "tauc_gap_ev": 1.398, "bulk_modulus_gpa": 10.966, "shear_modulus_gpa": 6.382, "electronic_dielectric_constant": 6.565, "hse06_gap_between_levels_at_gamma_ev": 0.914, "failures": [], "structure_from_the_learned_potential": {"cubic_cell_side_angstrom": 14.307, "positions_angstrom": {"Ge": [[13.409, 7.435, 4.836], [10.263, 9.865, 0.332], [4.733, 10.665, 6.515], [10.117, 7.41, 6.073], [0.987, 1.217, 8.35], [10.683, 7.365, 2.646], [5.213, 5.124, 9.443], [13.21, 5.404, 11.959], [11.202, 6.785, 13.615], [3.682, 7.831, 7.722], [2.352, 6.543, 4.526], [8.406, 6.838, 8.889], [9.353, 0.217, 3.688]], "S": [[14.015, 12.221, 13.978], [12.971, 11.651, 5.713], [10.058, 12.412, 4.016], [2.737, 4.67, 3.337], [4.304, 14.278, 13.239], [10.945, 5.231, 12.027], [4.682, 3.008, 8.902], [14.171, 13.591, 10.839], [10.704, 1.617, 4.79], [14.248, 8.704, 11.332], [9.667, 0.618, 1.51], [7.5, 11.548, 0.054], [0.634, 6.25, 5.906], [4.618, 7.337, 0.448], [7.193, 0.361, 4.264], [5.865, 10.079, 4.669], [1.608, 0.332, 10.359], [8.845, 8.529, 7.502], [9.666, 6.406, 0.9], [1.761, 7.916, 2.832], [6.706, 5.751, 7.93], [5.214, 12.836, 6.764], [3.786, 2.146, 1.406], [9.072, 7.721, 4.132], [2.354, 0.268, 6.882], [6.236, 7.294, 11.387], [11.602, 9.28, 2.018], [14.202, 3.395, 11.954], [5.898, 5.26, 11.568], [10.902, 8.824, 12.768], [5.171, 7.099, 2.334], [2.205, 3.178, 4.625], [4.338, 3.607, 0.093], [10.264, 5.58, 8.765], [10.162, 5.246, 6.722], [6.891, 5.135, 4.489], [5.331, 9.291, 8.177], [1.151, 3.472, 8.461], [8.228, 7.54, 11.002], [8.025, 9.614, 0.563], [10.672, 12.078, 0.132], [12.529, 12.333, 1.035], [3.331, 6.326, 9.31], [7.023, 12.545, 1.764], [1.341, 8.396, 12.728], [12.094, 8.403, 6.333], [4.182, 6.943, 5.726], [13.337, 13.447, 4.963], [1.866, 9.103, 7.842]], "Se": [[7.617, 0.559, 13.0], [3.374, 8.93, 11.875], [9.513, 3.314, 4.004], [2.576, 0.757, 0.211], [5.52, 3.521, 5.258], [13.857, 11.358, 7.798], [13.454, 6.37, 14.139], [5.934, 12.178, 10.393], [0.234, 9.217, 3.752], [13.781, 14.216, 12.899], [2.412, 10.281, 6.043], [0.82, 13.445, 3.499], [1.949, 4.194, 11.801], [13.441, 4.178, 7.885], [8.017, 11.509, 9.218], [13.921, 6.815, 10.151], [12.342, 5.886, 3.411], [13.069, 0.653, 7.758], [4.505, 1.978, 10.875], [4.238, 10.337, 3.221], [11.831, 10.705, 8.888], [3.76, 13.422, 8.295], [8.677, 11.641, 5.519], [10.412, 14.168, 10.35], [2.613, 4.912, 13.954], [6.636, 5.318, 2.356], [0.059, 2.769, 4.357]], "Te": [[4.61, 12.612, 2.058], [11.448, 11.825, 11.089], [6.57, 0.392, 10.678], [14.194, 1.189, 2.358], [9.028, 13.155, 7.609], [3.38, 12.243, 12.29], [9.968, 1.377, 12.309], [10.011, 3.039, 1.479], [4.186, 10.082, 14.011], [11.919, 2.468, 9.072], [7.052, 1.752, 6.222]]}}, "structure_relaxed_by_dft": {"cubic_cell_side_angstrom": 14.212, "positions_angstrom": {"Ge": [[13.297, 7.6, 4.71], [10.17, 9.861, 0.281], [4.671, 10.472, 6.713], [9.967, 7.474, 5.95], [0.747, 1.05, 8.284], [10.485, 7.352, 2.58], [5.257, 4.872, 9.502], [13.055, 5.222, 11.921], [11.061, 6.762, 13.503], [3.651, 7.633, 7.924], [2.307, 6.525, 4.627], [8.323, 6.841, 8.82], [9.448, 0.703, 3.433]], "S": [[13.946, 12.059, 13.95], [12.996, 11.606, 5.708], [10.213, 12.891, 4.109], [2.672, 4.63, 3.448], [4.385, 14.141, 13.401], [10.787, 5.298, 11.823], [4.645, 2.765, 8.961], [13.908, 13.548, 10.843], [10.447, 2.44, 4.451], [14.191, 8.468, 11.38], [9.972, 0.812, 1.216], [7.443, 11.555, 14.036], [0.509, 6.378, 5.926], [4.56, 7.107, 0.557], [7.234, 0.841, 3.658], [5.981, 9.803, 5.01], [1.513, 0.257, 10.274], [8.634, 8.541, 7.379], [9.429, 6.463, 0.809], [1.85, 7.884, 2.871], [6.676, 5.617, 7.937], [5.062, 12.675, 6.764], [3.68, 2.258, 1.485], [8.835, 7.63, 4.039], [2.066, 0.009, 6.803], [6.244, 7.06, 11.46], [11.419, 9.287, 2.043], [13.926, 3.155, 11.999], [6.105, 5.001, 11.579], [10.979, 8.831, 12.677], [4.925, 6.878, 2.521], [2.039, 3.135, 4.684], [4.277, 3.586, 0.062], [10.266, 5.695, 8.644], [10.107, 5.326, 6.617], [6.894, 4.993, 4.609], [5.261, 9.155, 8.435], [0.873, 3.316, 8.418], [8.164, 7.553, 10.938], [7.918, 9.606, 0.309], [10.601, 12.065, 0.146], [12.452, 12.184, 1.094], [3.366, 6.085, 9.491], [7.247, 12.561, 1.583], [1.328, 8.215, 12.831], [11.886, 8.593, 6.125], [4.133, 6.749, 5.916], [13.419, 13.395, 4.962], [1.831, 8.912, 8.056]], "Se": [[7.881, 0.826, 13.05], [3.376, 8.755, 11.99], [9.655, 3.852, 2.94], [2.599, 0.699, 0.364], [5.438, 3.466, 5.404], [13.855, 11.306, 7.815], [13.242, 6.103, 14.148], [6.015, 12.293, 10.336], [0.327, 9.298, 3.616], [13.697, 14.089, 12.947], [2.354, 10.061, 6.237], [0.924, 13.372, 3.421], [1.806, 3.848, 11.713], [13.157, 3.996, 7.589], [7.966, 11.49, 9.04], [13.993, 6.587, 10.183], [12.221, 5.958, 3.402], [12.706, 0.434, 7.811], [4.488, 1.755, 10.972], [4.635, 10.195, 3.292], [11.834, 10.625, 8.872], [3.59, 13.335, 8.274], [8.423, 11.783, 4.76], [9.803, 13.852, 10.204], [2.658, 4.952, 13.648], [6.465, 5.162, 2.503], [14.111, 2.753, 4.369]], "Te": [[4.932, 12.537, 2.37], [11.28, 11.836, 10.989], [6.771, 0.544, 10.716], [13.946, 1.127, 2.364], [8.944, 12.793, 7.121], [3.492, 12.115, 12.41], [10.017, 1.643, 11.788], [11.039, 2.978, 0.981], [4.297, 9.819, 14.088], [11.495, 2.443, 8.784], [6.922, 1.52, 5.969]]}}, "run_times": ["melt and quench on a learned NEP in LAMMPS, and an anneal on PET-MAD-S 1.6, 6 runs (100 atoms): 930 to 1,439 s each on 4 vCPUs (AMD EPYC).", "r²SCAN+rVV10 relaxation in VASP, 6 runs (100 atoms): 724 to 2,383 s each on 16 vCPUs (AMD EPYC, Intel Xeon).", "r²SCAN response to a field in VASP, 4 runs (100 atoms): 1,144 to 5,577 s each on 16 vCPUs (AMD EPYC, Intel Xeon).", "r²SCAN+rVV10 force constants in VASP, 4 runs (100 atoms): 406 to 695 s each on 16 vCPUs (AMD EPYC, Intel Xeon).", "r²SCAN+rVV10 elastic constants in VASP, 6 runs (100 atoms): 953 to 1,680 s each on 16 vCPUs (AMD EPYC, Intel Xeon).", "HSE06 levels in VASP, 4 runs (100 atoms): 155 to 316 s each on 16 vCPUs (AMD EPYC, Intel Xeon).", "r²SCAN optical spectrum in VASP, 4 runs (100 atoms): 474 to 892 s each on 16 vCPUs (AMD EPYC, Intel Xeon)."]}